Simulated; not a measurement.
{"formula": "SrCdGa3", "space_group": "I-4m2", "property": "electric field gradients and quadrupole couplings", "method": {"name": "r²SCAN", "program": "dft", "known_error": "In our tests on 74 crystals, 83 quadrupole couplings of various elements lay typically 10% from the measured ones, and within 25% four times in five, though small ones can be far off."}, "notes": ["The gradients are for atoms at rest. Vzz is the tensor's principal value of largest size. A coupling is the size of eQVzz/h, for the isotope's tabulated quadrupole moment Q (Stone, IAEA, INDC(NDS)-0833, 2021). A site's number counts its element's sites in the structure's order."], "caution": "Some of these results are doubtful; see the notes after them.", "structure": {"cell": {"a": 4.437, "c": 11.227}, "sites": [["Sr", "2a", 0, 0, 0], ["Cd", "2c", 0, 0.5, 0.25], ["Ga", "2d", 0, 0.5, 0.75], ["Ga", "4e", 0, 0, 0.3883]], "relaxed_in": "r²SCAN", "starting_structure": "a calculated one from the Alexandria database"}, "values": {"sites": {"Sr": {"Vzz_1e21_V_per_m2": 2.33, "asymmetry": 0.0, "isotope": "87Sr", "quadrupole_coupling_size_MHz": 17.2, "highest_NQR_line_MHz": 2.86}, "Cd": {"Vzz_1e21_V_per_m2": -8.11, "asymmetry": 0.0}, "Ga1": {"Vzz_1e21_V_per_m2": -5.24, "asymmetry": 0.0, "Vzz_axis": "along c", "isotope": "69Ga", "quadrupole_coupling_size_MHz": 21.7, "highest_NQR_line_MHz": 10.8}, "Ga2": {"Vzz_1e21_V_per_m2": 2.41, "asymmetry": 0.43, "Vzz_axis": "at right angles to c", "isotope": "69Ga", "quadrupole_coupling_size_MHz": 9.95, "highest_NQR_line_MHz": 5.12}}}, "ground_state": {"method": "r²SCAN", "program": "dft", "energy_above_hull_meV_per_atom": 13, "magnetic_order": "none"}, "notes_on_the_results": {"notes": ["By Löwdin's projections, Ga1's p orbital along the axis of Vzz holds 0.78 electrons, and the two across it 0.73 each on average; Ga2's p orbital along the axis of Vzz holds 0.74 electrons, and the two across it 0.88 each on average. These counts move charge from anions to cations, so they compare only between sites with like neighbours, and to about 0.03 electron. In our tests an imbalance of under 0.2 electron followed the gradient poorly.", "At Sr and Cd, a coarser mesh of k-points may change the gradient by up to a quarter, or by 0.04 × 10²¹ V/m² where it is small."]}, "run_times": {"this_property": ["r²SCAN single point with electric field gradients (5 atoms, 4,000 k-points): 20 s on 16 vCPUs (AMD EPYC).", "r²SCAN single point with electric field gradients (5 atoms, 1,600 k-points): 32 s on 4 vCPUs (Intel Xeon).", "r²SCAN single point (5 atoms, 864 k-points): 29 s on 4 vCPUs (Intel Xeon).", "Together these used 9.4 vCPU-minutes."]}}